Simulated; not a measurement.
{"formula": "SrB2Se4", "space_group": "Cc", "property": "electric field gradients and quadrupole couplings", "method": {"name": "r²SCAN", "program": "dft", "known_error": "In our tests on 74 crystals, 83 quadrupole couplings of various elements lay typically 10% from the measured ones, and within 25% four times in five, though small ones can be far off."}, "notes": ["The gradients are for atoms at rest. Vzz is the tensor's principal value of largest size. A coupling is the size of eQVzz/h, for the isotope's tabulated quadrupole moment Q (Stone, IAEA, INDC(NDS)-0833, 2021). A site's number counts its element's sites in the structure's order.", "The remaining notes are on the crystal's structure and ground state.", "The gap in r²SCAN is typically 20 to 30% too narrow, by our tests."], "caution": "Some of these results are doubtful; see the notes after them.", "values": {"sites": {"Sr": {"Vzz_1e21_V_per_m2": -3.34, "asymmetry": 0.77, "isotope": "87Sr", "quadrupole_coupling_size_MHz": 24.6, "highest_NQR_line_MHz": 3.9}, "B1": {"Vzz_1e21_V_per_m2": -0.26, "asymmetry": 0.79, "Vzz_axis": "at 27° to its shortest bond (to Se)", "isotope": "11B", "quadrupole_coupling_size_MHz": 0.254, "highest_NQR_line_MHz": 0.14}, "B2": {"Vzz_1e21_V_per_m2": 2.25, "asymmetry": 0.25, "Vzz_axis": "at 89° to its shortest bond (to Se)", "isotope": "11B", "quadrupole_coupling_size_MHz": 2.21, "highest_NQR_line_MHz": 1.12}, "Se1": {"Vzz_1e21_V_per_m2": 17.9, "asymmetry": 0.69}, "Se2": {"Vzz_1e21_V_per_m2": -28.0, "asymmetry": 0.68}, "Se3": {"Vzz_1e21_V_per_m2": 23.5, "asymmetry": 0.91}, "Se4": {"Vzz_1e21_V_per_m2": -19.0, "asymmetry": 0.97}}}, "structure": {"cell": {"a": 6.882, "b": 16.039, "c": 6.402, "beta": 110.77}, "sites": [["Sr", "4a", 0, 0.1579, 0], ["B", "4a", 0.0813, 0.4809, 0.8848], ["B", "4a", 0.3051, 0.1376, 0.5591], ["Se", "4a", 0.0969, 0.2232, 0.4978], ["Se", "4a", 0.2732, 0.4929, 0.7064], ["Se", "4a", 0.3168, 0.0556, 0.7849], ["Se", "4a", 0.4714, 0.1403, 0.3676]], "relaxed_in": "r²SCAN", "starting_structure": "a calculated one from the Open Quantum Materials Database"}, "ground_state": {"method": "r²SCAN", "program": "dft", "energy_above_hull_meV_per_atom": 35, "magnetic_order": "none"}, "notes_on_the_results": {"notes": ["By Löwdin's projections, B1's p orbital along the axis of Vzz holds 0.80 electrons, and the two across it 0.78 each on average; B2's p orbital along the axis of Vzz holds 0.64 electrons, and the two across it 0.85 each on average. These counts move charge from anions to cations, so they compare only between sites with like neighbours, and to about 0.03 electron. In our tests such counts followed large changes of a gradient, but not always those of about 10%.", "Where the asymmetry is near 1, Vzz's sign and axis say little.", "The remaining notes are on the crystal's structure and ground state.", "Another structure of this formula, one from our own calculations in space group Cccm, lies 26 meV per atom below the crystal."]}, "run_times": {"this_property": ["r²SCAN single point with electric field gradients (14 atoms, 120 k-points): 18 s on 4 vCPUs (AMD EPYC).", "r²SCAN single point (14 atoms, 120 k-points): 29 s on 4 vCPUs (AMD EPYC).", "Together these used 3.1 vCPU-minutes."]}}